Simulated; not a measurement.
{"formula": "Ag2BiGeTe4", "space_group": "I-42m", "property": "plasma frequency and Fermi velocity", "method": {"name": "r²SCAN+rVV10", "program": "The DFT code and BoltzTraP2 26.3.1", "known_error": "In our tests on 28 metals, its plasma frequencies missed the measured ones by 13% in the median and were mostly too high, most of all in the magnets Fe and FeSn, at 1.7 and 2.6 times the measured."}, "notes": ["BoltzTraP2 interpolated the bands from 210 irreducible k-points. The sums over the Fermi surface are at 300 K, without spin–orbit coupling. The plasma frequency is Drude's, unscreened. All electrons are taken to have one mean free path λ, which isn't calculated. Correlations that make electrons heavier are left out."], "structure": {"cell": {"a": 6.857, "c": 11.338}, "sites": [["Ag", "4d", 0, 0.5, 0.25], ["Bi", "2a", 0, 0, 0], ["Ge", "2b", 0, 0, 0.5], ["Te", "8i", 0.2239, 0.2239, 0.3694]], "relaxed_in": "r²SCAN+rVV10", "starting_structure": "a calculated one from the Alexandria database"}, "values": {"plasma_frequency_eV": 2.5, "rms_fermi_velocity_1e5_m_per_s": 5.23, "resistivity_times_mean_free_path_1e-16_ohm_m2": 42.4, "lowest_plasma_frequency_eV": 0.77, "highest_plasma_frequency_eV": 3.02, "resistivity_times_mean_free_path_along_best_axis_1e-16_ohm_m2": 29.3, "resistivity_times_mean_free_path_along_worst_axis_1e-16_ohm_m2": 388}, "ground_state": {"method": "r²SCAN+rVV10", "program": "dft", "energy_above_hull_meV_per_atom": 135, "magnetic_order": "none"}, "notes_on_the_results": {"notes": ["The plasma frequency is 3.02 eV in the ab plane and 0.77 along c, with a root mean square of 2.50. On their own k-mesh, these sums have 0.29 states per eV and atom at the Fermi level.", "The resistivity times λ is 29.3 × 10⁻¹⁶ Ω m² in the ab plane and 388 along c, with a harmonic mean of 42.4."]}, "run_times": {"this_property": ["r²SCAN+rVV10 single point with band energies (8 atoms, 200 k-points, bands at 38 k-points): 21 s on 4 vCPUs (AMD EPYC).", "r²SCAN+rVV10 single point with band energies, 4 runs (8 atoms, 200 k-points): from 12 s (bands at 84 k-points) to 36 s (bands at 320 k-points) on 16 vCPUs (AMD EPYC), summing to 98 s.", "BoltzTraP2, band interpolation and Boltzmann transport, 3 runs (8 atoms, 2 bands): from 2 s (38 irreducible k-points) to 3 s (84 irreducible k-points) on 4 vCPUs (AMD EPYC), summing to 7 s.", "Together these used 28 vCPU-minutes."]}}